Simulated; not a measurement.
{"formula": "Na2Sr3PaS6", "space_group": "C2/m", "property": "magnetic ground state among collinear orders", "method": {"name": "r²SCAN+rVV10", "program": "dft", "known_error": "On compounds of Ce, Yb and the actinides in our tests, it told rightly whether a magnet has a net moment or is an antiferromagnet in 29 of 41, and gave moments to 30 of 43 that have no magnetic order. Its competing phases and elements may have used any of our builds. Put on one zero, their energies agreed within 0.13 meV per atom in nine of ten, but about one magnetic run in fifty ended in another state."}, "notes": ["The moments are spins alone, and a site's is that within a sphere whose radius is about 0.4 of its atom's shortest bond.", "The values with spin–orbit coupling rest on a further run, with no atom moved and the spins started along c. All the others leave it out.", "Few compounds of Pa have been made, so a missing competing phase is likelier than usual.", "A partly filled 5f shell has several states in r²SCAN, and a calculation can end in one that is up to 0.1 eV per atom above the lowest, with another gap and another ranking of the magnetic orders.", "The moments on protactinium are the spins alone, without the orbital moment, which opposes the spin and is usually as large or larger. The real moments on protactinium, and their order, may be quite different, or they may vanish.", "r²SCAN puts the filled 5f levels of protactinium too high and the empty ones too low, so the real gap may be much wider than r²SCAN's.", "With spin–orbit coupling a gap in r²SCAN+rVV10 is usually too narrow, so it needn't be nearer the real one than the gap without."], "caution": "Some of these results are doubtful; see the notes after them.", "values": {"magnetic_order": "ferromagnetic", "kind_of_order_is_decided_in_this_method": false, "net_moment_μB_per_formula_unit": 1.0, "magnetisation_T": 0.039, "site_moments_μB": {"Pa": 0.94}, "with_spin_orbit": {"sizes_of_spin_moments_μB": {"Pa": 0.86}, "net_spin_moment_μB_per_formula_unit": 0.93}, "without_it_on_the_same_k_points": {"sizes_of_spin_moments_μB": {"Pa": 0.94}, "net_spin_moment_μB_per_formula_unit": 1.0}, "list_of_orders": [{"order": "parallel spins", "energy_meV_per_magnetic_atom": 0}, {"order": "spins opposed in none of the Pa–Pa pairs at 7.13 Å and 2/3 at 7.20 Å", "energy_meV_per_magnetic_atom": 0.1}, {"order": "spins opposed in all of the Pa–Pa pairs at 7.13 Å and none at 7.20 Å", "energy_meV_per_magnetic_atom": 0.2}, {"order": "spins opposed in all of the Pa–Pa pairs at 7.13 Å and 2/3 at 7.20 Å", "energy_meV_per_magnetic_atom": 0.4}]}, "structure": {"cell": {"a": 7.206, "b": 12.463, "c": 7.128, "beta": 109.56}, "sites": [["Na", "4g", 0, 0.165, 0], ["Sr", "2c", 0, 0, 0.5], ["Sr", "4h", 0, 0.3282, 0.5], ["Pa", "2b", 0, 0.5, 0], ["S", "4i", 0.266, 0, 0.2377], ["S", "8j", 0.2371, 0.342, 0.2374]], "relaxed_in": "r²SCAN+rVV10", "starting_structure": "a calculated one from the Alexandria database"}, "ground_state": {"method": "r²SCAN+rVV10", "program": "dft", "energy_above_hull_meV_per_atom": 20}, "notes_on_the_results": {"notes": ["By their coarse meshes of k-points, the list's energies can be several meV off.", "The magnetic order is undecided, since the lowest states are too close to rank with confidence. One of them has opposed spins and no net moment, and the values are for another. The spins lie 7.1 Å or more apart and hardly couple, so they would be paramagnetic at all but the lowest temperatures.", "This is the lowest state found from seven collinear starts. The list's distances and energies, per Pa, are from rougher runs with fewer k-points, on the structure relaxed from parallel spins. With the full k-points, and relaxed only where that promised a gain, the best other state lies 0.1 meV per Pa higher. The gap depends on the order: in r²SCAN+rVV10 and on the same k-points, another state, with opposed spins and no net moment, has a gap that is 0.08 eV wider. The list leaves out the state without moments, which lies at +544."]}}